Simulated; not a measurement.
{"material": "amorphous SiO₂/largely crystalline HfO₂ with an oxide layer of 75% Pr and 25% Sc", "family": "dipole layers between amorphous silica and largely crystalline hafnia", "design": {"dopant": "Pr", "codopant": "Sc", "share": 25}, "added_cations_1e14_per_cm2": {"Pr": 5.44, "Sc": 1.81}, "method": "Learned potentials made this structure. NEP89 quenched the two films, and PET-MAD relaxed them, and then, with every mass set to 25 u, melted the middle of the stack at 5000 K, held it at 3200 K for 4.5 ps, cooled it to 1400 K in 9 ps and then to 100 K, and relaxed it. r²SCAN in our DFT code at 500 eV (PAW, Γ point, dipole correction) then relaxed it for up to 12 steps, towards 0.12 eV/Å. Atoms tagged 0 stayed where the potentials put them, and those tagged 2 moved as one body. The undoped stacks' and crystalline oxides' values were calculated beforehand in our DFT code, with the same PAW files. A threshold shift is the vacuum step of a blank, which is the same stack with a layer of HfO₂, less this stack's. The learned potential is poor for open 4f shells, so it melted La in place of Pr, and only the DFT relaxation tells the two apart. There Pr is trivalent, with its 4f electrons held in the core, so their levels are left out of the gap.", "check_against_measurements": "This method missed its check: for six elements, differences between mean shifts were 0.32 V off, where 0.25 was allowed and predicting no change gives 0.44. That supports a large change's direction, and not its size. The other quantities are unchecked. No measured shift was compared for Pr. Measured with Sc alone, in other stacks: −0.05 V for a whole film of its oxide, with fixed charge taken out (Adachi et al., ECS Transactions 11(4), 157, 2007).", "limits": "There is no silicon channel, gate metal or fixed charge, and the layer was put at the interface by hand. The potentials have no explicit long-range electrostatics. PET-MAD's energies favour large dipoles more than r²SCAN's do, so it probably exaggerates differences between layers. The slab's free faces can set its gap. The melt's height is fixed by an assumed volume for each oxide, which the added thickness mostly repeats.", "note": "This is one small glass. Its step scatters from glass to glass by 0.6 to 1.2 V, depending on the layer, so only the mean of many is a prediction. A state's shares are as our DFT code divides it among the atoms, and another division would give other shares.", "caution": "Some of these results are doubtful; see the notes after them.", "zero_of_the_shifts": "The blank only adds HfO₂ to HfO₂, which should shift nothing, yet its vacuum step lies 0.26 ± 0.05 V from that of the stack with no layer, for an unknown cause. So the zero of these shifts is unsure by about that much, and those from the blank were mostly more negative than the measured ones.", "threshold_shift_of_all_cells_V": {"mean": -0.651, "standard_error": 0.072, "cells": 128, "mean_from_the_stack_with_no_layer": -0.387}, "r2SCAN": {"vacuum_step_hafnia_less_silica_eV": -0.487, "slab_gap_eV": 4.046, "highest_filled_state_shares": {"Si": 0.0, "O": 0.95, "Hf": 0.04, "Pr": 0.01, "Sc": 0.0}, "lowest_empty_state_shares": {"Si": 0.06, "O": 0.54, "Hf": 0.03, "Pr": 0.3, "Sc": 0.07}, "threshold_shift_V": -1.207, "largest_force_left_eV_per_angstrom": 0.101, "dopants": {"Pr": {"effective_coordination_number": 5.42, "oxygen_bond_angstrom": 2.4, "share_of_its_oxygens_on_Si": 0.5, "share_of_its_oxygens_on_Hf": 0.5}, "Sc": {"effective_coordination_number": 4.99, "oxygen_bond_angstrom": 2.096, "share_of_its_oxygens_on_Si": 0.64, "share_of_its_oxygens_on_Hf": 0.55}}, "Si_O_Si_bridges": 40, "oxygens_on_one_Si": 16, "O_O_bonds": 0}, "structure_from_the_learned_potentials": {"cell_angstrom": [10.5, 10.5, 29.0], "elements": "Si O O O O O Si O O O O O Si Si O Si O O O Si O O O Si O Si Si Si O O Si Si O Si Si Si O O O Si Si O Si O O Si O O O O O Si O Si O O O O Si O Si O Si O O O O O O O O O O O O O O O Hf Hf O O O O O Hf Hf Hf Hf O O O O O O O Hf O Hf Hf O Hf O Hf Hf O O O O O Hf O O O O O O Hf O O O Hf O O Hf Hf O Hf O O Hf O Hf Hf O Hf O O O O O O Hf Hf Pr Pr O O Pr O Pr Sc Pr Sc O O O O O O O O Pr O", "tags": "11011111001111111000010010000111011000100000100000101010101000101110011111122212122121211121221121222221222111211212211212111112221221221112221111111111111111111111", "positions_angstrom": [[0.691, 1.87, 11.34], [2.942, 6.912, 12.876], [5.498, 1.942, 7.646], [5.243, 7.186, 11.544], [0.938, 0.327, 11.74], [4.621, 3.5, 10.901], [2.482, 6.862, 9.292], [0.755, 7.866, 12.124], [8.62, 5.064, 6.546], [3.021, 6.167, 7.852], [4.713, 9.695, 11.502], [6.772, 4.985, 11.148], [4.942, 8.423, 10.526], [5.714, 4.091, 11.95], [4.806, 5.031, 12.958], [7.917, 10.28, 14.353], [8.365, 7.235, 11.303], [2.45, 4.68, 5.643], [6.457, 4.384, 7.875], [3.416, 8.642, 6.107], [3.221, 0.674, 7.286], [8.258, 5.794, 9.104], [1.993, 8.897, 6.903], [6.089, 3.212, 6.824], [9.464, 10.472, 13.821], [8.752, 9.887, 7.168], [2.376, 6.126, 6.337], [6.188, 8.374, 7.658], [5.011, 3.895, 5.82], [3.856, 1.38, 9.711], [1.552, 6.454, 12.091], [3.57, 2.28, 11.039], [9.232, 0.253, 5.868], [8.156, 5.747, 10.735], [9.971, 4.239, 12.753], [0.744, 7.982, 7.43], [3.233, 3.182, 7.638], [9.786, 8.64, 7.34], [1.058, 7.607, 8.965], [7.53, 5.58, 7.662], [8.826, 3.444, 6.447], [0.48, 1.343, 7.486], [0.002, 1.269, 5.926], [3.533, 9.895, 5.076], [2.076, 5.958, 10.598], [3.462, 3.5, 6.039], [7.404, 2.807, 5.976], [4.726, 8.61, 7.04], [8.807, 0.345, 8.487], [3.287, 2.171, 5.132], [5.074, 7.279, 14.297], [3.953, 1.818, 8.187], [2.016, 2.712, 10.92], [2.821, 0.724, 5.68], [3.763, 1.502, 12.433], [9.991, 2.781, 5.519], [5.34, 3.722, 15.419], [9.069, 2.975, 7.989], [4.588, 6.653, 12.929], [6.768, 6.92, 7.24], [9.789, 1.638, 8.546], [0.836, 6.633, 6.499], [3.369, 0.002, 15.827], [7.237, 9.408, 6.994], [3.531, 7.996, 9.785], [10.176, 1.832, 10.074], [0.011, 2.72, 12.528], [3.229, 7.18, 5.426], [1.272, 0.677, 5.165], [9.302, 4.767, 11.38], [6.37, 2.917, 12.857], [6.045, 8.549, 9.301], [1.395, 7.1, 18.185], [9.039, 5.324, 20.278], [9.044, 1.893, 20.23], [10.134, 5.354, 23.874], [2.076, 5.36, 23.913], [7.644, 3.612, 22.105], [2.524, 1.981, 18.521], [0.928, 0.104, 23.494], [0.678, 2.838, 15.55], [10.171, 3.604, 21.917], [2.078, 8.853, 23.914], [7.178, 9.708, 12.997], [4.878, 5.366, 23.855], [0.004, 0.082, 19.802], [3.509, 8.859, 22.379], [0.001, 3.646, 19.847], [2.577, 5.354, 18.494], [3.738, 9.466, 17.003], [4.88, 1.865, 23.857], [1.361, 3.615, 18.164], [10.17, 7.106, 21.917], [4.919, 7.111, 21.897], [1.096, 1.881, 20.022], [6.399, 1.879, 20.184], [8.762, 5.362, 22.401], [1.101, 8.848, 19.989], [8.761, 1.862, 22.401], [0.929, 7.106, 23.496], [7.647, 7.114, 22.106], [6.169, 0.114, 23.489], [4.878, 8.863, 23.853], [2.568, 8.712, 18.521], [0.93, 3.605, 23.496], [2.39, 0.106, 22.096], [4.918, 3.609, 21.901], [1.092, 5.366, 19.995], [9.122, 8.901, 20.18], [3.809, 8.985, 20.106], [6.171, 3.613, 23.488], [6.654, 3.565, 18.303], [6.321, 8.815, 19.897], [7.318, 5.364, 23.918], [6.511, 0.398, 18.166], [2.393, 3.609, 22.099], [10.134, 8.862, 23.873], [7.828, 1.913, 18.548], [2.993, 5.237, 16.377], [2.08, 1.855, 23.913], [8.109, 9.519, 15.748], [6.171, 7.113, 23.486], [3.798, 5.37, 20.242], [1.558, 0.107, 18.2], [5.26, 7.078, 19.783], [7.825, 5.322, 18.527], [9.243, 3.721, 18.262], [3.51, 1.858, 22.382], [7.321, 1.865, 23.923], [7.643, 0.115, 22.107], [5.27, 3.611, 19.815], [7.318, 8.865, 23.919], [3.509, 5.361, 22.381], [5.407, 0.115, 19.863], [2.39, 7.109, 22.094], [8.761, 8.864, 22.4], [9.344, 0.382, 18.137], [7.752, 4.897, 16.268], [3.833, 1.606, 20.039], [4.917, 0.112, 21.9], [10.138, 1.856, 23.87], [10.169, 0.102, 21.914], [10.428, 7.112, 19.764], [7.149, 3.204, 14.908], [7.841, 8.87, 17.986], [2.574, 9.626, 12.837], [6.361, 5.364, 20.048], [6.989, 1.146, 14.528], [10.436, 0.674, 15.945], [3.879, 3.611, 18.369], [5.265, 6.014, 16.193], [9.652, 3.951, 16.242], [2.924, 3.465, 15.127], [5.585, 0.605, 13.059], [4.367, 10.498, 14.524], [3.174, 1.506, 16.506], [0.825, 5.229, 12.929], [9.181, 6.862, 18.204], [8.99, 4.158, 14.052], [6.502, 6.851, 18.021], [8.468, 2.305, 16.277], [3.932, 7.01, 18.257], [9.3, 9.179, 11.739], [1.939, 10.122, 15.076]]}, "structure_after_r2SCAN": {"cell_angstrom": [10.5, 10.5, 29.0], "elements": "Si O O O O O Si O O O O O Si Si O Si O O O Si O O O Si O Si Si Si O O Si Si O Si Si Si O O O Si Si O Si O O Si O O O O O Si O Si O O O O Si O Si O Si O O O O O O O O O O O O O O O Hf Hf O O O O O Hf Hf Hf Hf O O O O O O O Hf O Hf Hf O Hf O Hf Hf O O O O O Hf O O O O O O Hf O O O Hf O O Hf Hf O Hf O O Hf O Hf Hf O Hf O O O O O O Hf Hf Pr Pr O O Pr O Pr Sc Pr Sc O O O O O O O O Pr O", "tags": "11011111001111111000010010000111011000100000100000101010101000101110011111122212122121211121221121222221222111211212211212111112221221221112221111111111111111111111", "positions_angstrom": [[0.911, 1.871, 11.202], [3.182, 6.908, 12.83], [5.498, 1.942, 7.646], [5.356, 7.097, 11.368], [1.232, 0.331, 11.522], [4.864, 3.446, 10.709], [2.539, 6.901, 9.274], [1.024, 7.911, 12.085], [8.62, 5.064, 6.546], [3.021, 6.167, 7.852], [4.896, 9.674, 11.428], [7.011, 4.988, 11.15], [5.035, 8.396, 10.461], [5.925, 4.02, 11.809], [4.919, 4.914, 12.785], [8.252, 10.253, 14.109], [8.611, 7.227, 11.222], [2.45, 4.68, 5.643], [6.457, 4.384, 7.875], [3.416, 8.642, 6.107], [3.221, 0.674, 7.286], [8.333, 5.809, 9.042], [1.993, 8.897, 6.903], [6.089, 3.212, 6.824], [9.779, 10.538, 13.55], [8.752, 9.887, 7.168], [2.376, 6.126, 6.337], [6.188, 8.374, 7.658], [5.011, 3.895, 5.82], [3.932, 1.307, 9.69], [1.776, 6.48, 12.065], [3.742, 2.302, 10.967], [9.232, 0.253, 5.868], [8.371, 5.756, 10.67], [10.232, 4.237, 12.562], [0.744, 7.982, 7.43], [3.233, 3.182, 7.638], [9.786, 8.64, 7.34], [1.093, 7.63, 8.968], [7.53, 5.58, 7.662], [8.826, 3.444, 6.447], [0.48, 1.343, 7.486], [0.002, 1.269, 5.926], [3.533, 9.895, 5.076], [2.224, 5.965, 10.562], [3.462, 3.5, 6.039], [7.404, 2.807, 5.976], [4.726, 8.61, 7.04], [8.807, 0.345, 8.487], [3.287, 2.171, 5.132], [5.483, 7.154, 14.085], [3.953, 1.818, 8.187], [2.202, 2.78, 10.784], [2.821, 0.724, 5.68], [3.951, 1.589, 12.391], [9.991, 2.781, 5.519], [5.728, 3.642, 15.167], [9.069, 2.975, 7.989], [4.81, 6.56, 12.799], [6.768, 6.92, 7.24], [9.789, 1.638, 8.546], [0.836, 6.633, 6.499], [3.787, -0.084, 15.58], [7.237, 9.408, 6.994], [3.582, 8.057, 9.745], [10.272, 1.813, 10.04], [0.261, 2.716, 12.398], [3.229, 7.18, 5.426], [1.272, 0.677, 5.165], [9.575, 4.762, 11.182], [6.606, 2.816, 12.646], [6.126, 8.566, 9.266], [1.899, 7.016, 17.849], [9.576, 5.22, 19.924], [9.595, 1.792, 19.878], [10.698, 5.247, 23.519], [2.64, 5.253, 23.558], [8.208, 3.505, 21.75], [3.038, 1.894, 18.195], [1.492, -0.002, 23.139], [1.089, 2.748, 15.238], [10.735, 3.497, 21.562], [2.642, 8.747, 23.558], [7.525, 9.73, 12.719], [5.442, 5.259, 23.5], [0.548, -0.017, 19.454], [4.073, 8.752, 22.024], [0.523, 3.545, 19.494], [3.072, 5.256, 18.158], [4.267, 9.437, 16.754], [5.444, 1.758, 23.502], [1.873, 3.51, 17.832], [10.734, 6.999, 21.562], [5.483, 7.004, 21.542], [1.638, 1.784, 19.693], [6.944, 1.76, 19.853], [9.326, 5.255, 22.046], [1.642, 8.748, 19.677], [9.325, 1.755, 22.046], [1.493, 7.0, 23.141], [8.211, 7.007, 21.751], [6.733, 0.007, 23.134], [5.442, 8.756, 23.498], [3.077, 8.61, 18.212], [1.494, 3.499, 23.141], [2.954, -0.001, 21.74], [5.482, 3.502, 21.546], [1.615, 5.268, 19.654], [9.663, 8.797, 19.808], [4.352, 8.86, 19.769], [6.735, 3.506, 23.133], [7.164, 3.446, 17.98], [6.858, 8.718, 19.558], [7.882, 5.257, 23.563], [7.038, 0.291, 17.821], [2.957, 3.502, 21.744], [10.698, 8.755, 23.518], [8.339, 1.801, 18.225], [3.416, 5.185, 16.059], [2.644, 1.748, 23.558], [8.537, 9.427, 15.442], [6.735, 7.007, 23.13], [4.335, 5.272, 19.889], [2.061, 0.011, 17.875], [5.782, 6.984, 19.437], [8.325, 5.232, 18.193], [9.753, 3.622, 17.912], [4.074, 1.752, 22.026], [7.885, 1.758, 23.568], [8.207, 0.008, 21.752], [5.788, 3.5, 19.466], [7.882, 8.758, 23.564], [4.073, 5.254, 22.026], [5.938, 0.012, 19.507], [2.954, 7.002, 21.739], [9.325, 8.758, 22.045], [9.854, 0.262, 17.798], [8.147, 4.805, 16.011], [4.381, 1.516, 19.679], [5.481, 0.005, 21.545], [10.702, 1.749, 23.515], [10.733, -0.005, 21.559], [10.948, 7.01, 19.408], [7.522, 3.118, 14.701], [8.357, 8.76, 17.7], [2.832, 9.611, 12.674], [6.884, 5.261, 19.704], [7.272, 1.064, 14.342], [10.817, 0.588, 15.66], [4.389, 3.527, 18.022], [5.704, 5.893, 15.958], [10.087, 3.863, 15.912], [3.359, 3.38, 14.804], [5.883, 0.596, 12.853], [4.708, 10.345, 14.236], [3.644, 1.446, 16.173], [1.038, 5.244, 12.846], [9.7, 6.752, 17.846], [9.236, 4.135, 13.825], [7.014, 6.777, 17.697], [8.907, 2.201, 15.97], [4.437, 6.908, 17.911], [9.617, 9.195, 11.554], [2.323, 10.009, 14.908]]}, "notes_on_the_results": {"known_limit": "Where our DFT code holds a lanthanide's 4f shell in the core, it uses pslibrary's PAW files with an added f projector. That projector was set by agreement with VASP, so a repeat in VASP isn't wholly independent. "}, "run_times": ["melt and quench of 2 cells with the learned potential PET-MAD, 64 runs (164 atoms): 2,229 to 6,141 s each on 4 vCPUs (AMD EPYC, Intel Xeon).", "r²SCAN relaxation in our DFT code, 128 runs (164 atoms): 141 to 1,591 s each on 16 vCPUs (AMD EPYC, Intel Xeon).", "HSE06 single point in our DFT code, 4 runs (164 atoms): 401 to 1,098 s each on 16 vCPUs (AMD EPYC, Intel Xeon)."]}